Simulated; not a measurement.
{"formula": "ZrCoNiZn", "space_group": "F-43m", "property": "magnetic moments under pressure", "method": {"name": "r²SCAN, from cells of slightly less and more volume with the shape and atoms relaxed, at 0 K", "program": "dft", "known_error": "In our tests of r²SCAN on three strongly magnetic metals, the net moment's fall with pressure was within 12% of the measured one in two of them, but three times too small in YFe₂, and in 29 crystals whose d ln m/d ln V was 1 or more, another meta-GGA found no magnetic order in half, and typically differed by a factor of two in the rest."}, "notes": ["The remaining notes are on the crystal's structure and ground state.", "r²SCAN puts the magnetic metals Cr, Fe and Co too low in energy beside many of their compounds, so one that has been made can seem unstable, most of all where that element is among its competing phases.", "r²SCAN can give a metal moments that are too large, or that the real one lacks, and can choose the wrong order."], "structure": {"cell": {"a": 6.061}, "sites": [["Zr", "4a", 0, 0, 0], ["Co", "4c", 0.25, 0.25, 0.25], ["Ni", "4d", 0.75, 0.75, 0.75], ["Zn", "4b", 0.5, 0.5, 0.5]], "relaxed_in": "r²SCAN", "starting_structure": "a calculated one from the Open Quantum Materials Database"}, "values": {"log_moment_slope_with_log_volume": 1.35, "hydrostatic_bulk_modulus_GPa": 151}, "ground_state": {"method": "r²SCAN", "program": "dft", "energy_above_hull_meV_per_atom": 21, "magnetic_order": "antiferromagnetic"}, "notes_on_the_results": {"notes": ["With 2% less and more volume (steps of 0.02 in ln V), and the shape and atoms relaxed, in the same magnetic order, the pressure changes by +3.15 and −2.88 GPa, which is a bulk modulus of 151 GPa.", "The integral of the spin density's size, which is 0.51 μB per atom, changes by −2.72% when squeezed and by +2.69% when stretched, so d ln m/d ln V is 1.35."]}, "run_times": {"this_property": ["r²SCAN relaxation in a fixed cell, 5 runs (8 atoms, 768 k-points, spin-polarised, 1 step): 11 to 20 s each on 16 vCPUs, summing to 79 s."]}}